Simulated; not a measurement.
{"material": "amorphous Si₅₄Al₂₈Ge₁₈ oxide", "family": "silicate glasses and oxynitrides", "design": {"base": "Si", "second": "Al", "second_percent": 28, "third": "Ge", "third_percent": 18, "fourth": null, "fourth_percent": 0, "nitrogen": 0}, "nominal_atomic_percent": {"Al": 9.79, "Ge": 6.29, "O": 65.03, "Si": 18.88}, "method": "One cell of this glass, which learned potentials quenched from the melt and DFT then relaxed. One cell's values scatter about the glass's. Springs kept the hot anions from pairing. So fast a quench leaves more disorder than a real glass has, and the composition may really crystallise or unmix. VASP then calculated the cells in r²SCAN+rVV10 at one k-point, without spin. A cell counts as relaxed if no force is over 0.15 eV/Å. A learned potential proposes how the ions follow a strain or a field, and directions in which it slides are pinned. That can leave one cell's modulus a fifth too high. The moduli are Voigt's averages, an upper bound. Neighbours are counted within 1.32 times the cation's usual distance to its three nearest anions, and their means are over the cations. The mean bond length averages each kind of bond's median. The formation energy is from the elements' crystals and molecules, whose runs had their own cutoff and k-meshes, with no correction. The electrons' responses are plain r²SCAN's. The spectrum is of independent electrons on a finer mesh, with the empty bands raised by HSE06's shift. Tauc's line is fitted where α is 30,000 to 200,000 per cm, and no gap is given where it ends well below the cells' lowest transitions. The index is at 633 nm, from ε∞ in a finite field, with that spectrum's dispersion.", "check_against_measurements": {"summary": "Against measurements on dense films and bulk glasses of oxides and oxynitrides, this method's mean error, and its root-mean-square error in a change, were: density 1% low and 5% (45 cases); Young's modulus 18% low and 21% (29 cases); index 1% high and 3% (34 cases); dielectric constant κ 3% low and 37% (76 cases); Tauc gap 13% low and 23% (31 cases, and 1 with no value). Over amorphous materials of all sorts, they were 1% high and 2% for 50 bond lengths, and 1% high and 13% for 53 coordination numbers. No formation energy or thermal conductivity was compared.", "properties": {"density": {"bar": "met", "least_change_taken_as_resolved": "12%"}, "Young's modulus": {"bar": "missed, with an error in a change of 21% (23% among films), against a bar of 11% and 64% for predicting no change", "least_change_taken_as_resolved": "26%"}, "refractive index": {"bar": "missed, with an error in a change of 4.1% among films, against a bar of 3.5% and 19% for predicting no change", "least_change_taken_as_resolved": "7%"}, "dielectric constant κ": {"bar": "missed, with an error in a change of 37% (45% among films), against a bar of 15% and 90% for predicting no change", "least_change_taken_as_resolved": "57%"}, "Tauc gap": {"bar": "missed, with an error in a change of 23%, against a bar of 9% and 39% for predicting no change", "least_change_taken_as_resolved": "26%"}, "mean bond length": {"bar": "missed, with an error in a change of 2.7% among films, against a bar of 2% and 22% for predicting no change", "least_change_taken_as_resolved": "4%"}, "mean coordination number": {"bar": "missed, with an error in a change of 13% (15% among films), against a bar of 10% and 69% for predicting no change", "least_change_taken_as_resolved": "17%"}}}, "atoms_in_the_cell": {"Al": 10, "Ge": 6, "O": 65, "Si": 19}, "density_g_per_cm3": 2.763, "youngs_modulus_gpa": 71.51, "mean_coordination": 4.057, "mean_bond_length_angstrom": 1.685, "formation_energy_ev_per_atom": -2.773, "static_dielectric_constant": 5.248, "refractive_index": 1.555, "tauc_gap_ev": 5.683, "bulk_modulus_gpa": 48.952, "shear_modulus_gpa": 28.455, "electronic_dielectric_constant": 2.386, "hse06_gap_between_levels_at_gamma_ev": 5.256, "failures": [], "structure_from_the_learned_potential": {"cubic_cell_side_angstrom": 11.138, "positions_angstrom": {"Al": [[0.917, 0.091, 1.761], [9.921, 1.601, 5.778], [5.522, 0.903, 8.767], [8.487, 5.847, 8.9], [9.454, 6.755, 3.757], [9.279, 7.697, 6.912], [0.596, 7.439, 5.867], [2.675, 7.992, 1.643], [7.097, 8.485, 5.087], [6.897, 9.704, 7.78]], "Ge": [[7.344, 10.683, 2.69], [2.156, 5.53, 7.809], [10.35, 8.698, 9.77], [5.961, 5.655, 10.773], [6.518, 5.863, 6.343], [0.074, 4.352, 10.076]], "O": [[10.04, 8.443, 0.325], [2.838, 2.166, 10.511], [8.126, 1.089, 2.716], [10.941, 8.712, 6.929], [9.512, 7.452, 8.761], [5.594, 2.413, 7.876], [7.573, 6.056, 10.315], [4.299, 3.528, 5.389], [2.149, 7.277, 0.185], [0.919, 0.439, 0.078], [7.075, 2.878, 1.037], [5.418, 4.224, 9.89], [5.458, 5.221, 7.58], [9.682, 5.359, 2.795], [5.408, 1.372, 10.423], [1.538, 0.78, 8.661], [0.353, 2.677, 9.964], [5.755, 10.922, 2.138], [8.366, 0.851, 5.927], [10.432, 8.191, 2.892], [9.809, 2.94, 6.935], [2.079, 10.163, 6.867], [4.149, 8.818, 1.829], [5.876, 3.626, 3.268], [5.009, 7.077, 10.622], [1.834, 7.276, 3.053], [7.584, 3.968, 8.31], [4.445, 2.696, 1.335], [10.145, 6.88, 5.429], [7.165, 11.055, 8.975], [4.085, 0.029, 8.389], [2.652, 3.929, 7.377], [1.403, 1.229, 2.954], [2.966, 6.776, 8.713], [3.657, 0.148, 0.822], [10.405, 10.638, 2.009], [0.89, 5.43, 9.031], [5.629, 9.651, 10.986], [7.986, 7.539, 4.015], [5.988, 8.537, 8.631], [6.086, 10.815, 6.7], [8.95, 1.769, 9.082], [2.946, 1.484, 6.513], [0.893, 8.541, 9.394], [9.604, 2.929, 1.441], [1.78, 3.126, 4.881], [5.69, 5.12, 1.256], [1.556, 9.541, 2.155], [0.655, 3.745, 2.606], [7.009, 10.248, 4.422], [10.947, 0.182, 6.057], [10.492, 2.264, 4.313], [6.104, 1.695, 4.938], [8.143, 9.34, 1.936], [5.909, 7.341, 5.702], [10.885, 5.017, 0.486], [6.825, 4.36, 5.474], [8.44, 0.742, 0.188], [1.707, 6.297, 6.331], [9.658, 4.44, 9.154], [8.024, 8.914, 6.62], [9.568, 10.252, 9.418], [0.934, 8.971, 4.847], [3.48, 8.944, 9.786], [8.101, 6.266, 7.176]], "Si": [[0.809, 2.534, 3.701], [9.016, 3.14, 8.272], [8.552, 0.363, 9.756], [5.06, 8.545, 9.933], [2.903, 3.016, 6.02], [10.45, 4.269, 1.898], [2.727, 0.34, 7.642], [5.755, 3.556, 1.691], [8.343, 1.938, 1.327], [2.317, 7.814, 9.819], [5.918, 3.875, 8.393], [4.759, 10.124, 1.141], [1.436, 1.466, 10.12], [6.898, 0.452, 5.554], [9.737, 9.247, 1.694], [0.604, 10.012, 6.263], [4.121, 1.606, 0.186], [0.899, 8.547, 3.249], [5.774, 3.282, 4.81]]}}, "structure_relaxed_by_dft": {"cubic_cell_side_angstrom": 11.106, "positions_angstrom": {"Al": [[0.905, 0.076, 1.752], [9.89, 1.607, 5.757], [5.51, 0.898, 8.732], [8.455, 5.832, 8.868], [9.408, 6.709, 3.756], [9.252, 7.669, 6.887], [0.603, 7.406, 5.842], [2.673, 7.941, 1.654], [7.067, 8.471, 5.072], [6.875, 9.668, 7.762]], "Ge": [[7.322, 10.665, 2.682], [2.185, 5.523, 7.786], [10.327, 8.668, 9.729], [5.945, 5.651, 10.753], [6.48, 5.861, 6.319], [0.086, 4.359, 10.039]], "O": [[10.004, 8.41, 0.317], [2.82, 2.158, 10.468], [8.114, 1.099, 2.715], [10.906, 8.682, 6.908], [9.493, 7.417, 8.727], [5.584, 2.406, 7.844], [7.553, 6.061, 10.288], [4.282, 3.527, 5.362], [2.143, 7.237, 0.189], [0.887, 0.441, 0.072], [7.065, 2.867, 1.011], [5.391, 4.219, 9.869], [5.42, 5.213, 7.557], [9.645, 5.321, 2.79], [5.395, 1.367, 10.388], [1.522, 0.767, 8.621], [0.343, 2.679, 9.908], [5.724, 10.914, 2.158], [8.34, 0.858, 5.944], [10.38, 8.148, 2.884], [9.8, 2.94, 6.915], [2.08, 10.118, 6.835], [4.137, 8.787, 1.849], [5.884, 3.591, 3.255], [4.981, 7.067, 10.626], [1.814, 7.237, 3.058], [7.56, 3.975, 8.29], [4.428, 2.7, 1.323], [10.117, 6.845, 5.417], [7.142, 11.023, 8.945], [4.074, 0.016, 8.377], [2.654, 3.906, 7.369], [1.39, 1.211, 2.95], [2.992, 6.771, 8.689], [3.636, 0.15, 0.826], [10.364, 10.592, 2.021], [0.894, 5.441, 8.989], [5.63, 9.63, 10.982], [7.952, 7.507, 4.013], [5.982, 8.504, 8.625], [6.056, 10.775, 6.687], [8.911, 1.777, 9.064], [2.958, 1.467, 6.489], [0.906, 8.522, 9.362], [9.603, 2.914, 1.404], [1.758, 3.107, 4.882], [5.698, 5.112, 1.27], [1.544, 9.497, 2.127], [0.681, 3.735, 2.585], [7.004, 10.225, 4.417], [10.921, 0.19, 6.013], [10.439, 2.274, 4.281], [6.082, 1.685, 4.932], [8.094, 9.306, 1.921], [5.863, 7.344, 5.686], [10.862, 5.023, 0.482], [6.81, 4.351, 5.462], [8.425, 0.719, 0.192], [1.738, 6.282, 6.302], [9.634, 4.444, 9.126], [8.004, 8.895, 6.601], [9.551, 10.225, 9.367], [0.918, 8.948, 4.824], [3.475, 8.941, 9.785], [8.062, 6.259, 7.15]], "Si": [[0.803, 2.525, 3.687], [8.993, 3.144, 8.247], [8.531, 0.36, 9.722], [5.052, 8.529, 9.928], [2.898, 3.001, 6.006], [10.434, 4.255, 1.884], [2.723, 0.324, 7.614], [5.75, 3.545, 1.681], [8.334, 1.93, 1.315], [2.325, 7.795, 9.798], [5.892, 3.87, 8.372], [4.74, 10.099, 1.159], [1.415, 1.459, 10.077], [6.877, 0.449, 5.551], [9.69, 9.203, 1.69], [0.601, 9.981, 6.234], [4.105, 1.602, 0.18], [0.879, 8.515, 3.229], [5.762, 3.272, 4.797]]}}, "run_times": ["melt and quench on the learned potential PET-MAD-S 1.6 (with VASP's single points, to correct its pressure), 6 runs (100 to 103 atoms): 5,729 to 6,332 s each on 4 vCPUs (AMD EPYC, Intel Xeon).", "r²SCAN+rVV10 relaxation in VASP, 6 runs (100 to 103 atoms): 476 to 1,027 s each on 16 vCPUs (AMD EPYC, Intel Xeon).", "r²SCAN response to a field in VASP, 4 runs (100 to 103 atoms): 1,448 to 2,061 s each on 16 vCPUs (AMD EPYC, Intel Xeon).", "r²SCAN+rVV10 force constants in VASP, 4 runs (100 to 103 atoms): 799 to 1,580 s each on 16 vCPUs (AMD EPYC).", "r²SCAN+rVV10 elastic constants in VASP, 6 runs (100 to 103 atoms): 1,508 to 4,132 s each on 16 vCPUs (AMD EPYC, Intel Xeon).", "HSE06 levels in VASP, 4 runs (100 to 103 atoms): 145 to 258 s each on 16 vCPUs (AMD EPYC, Intel Xeon).", "r²SCAN optical spectrum in VASP, 4 runs (100 to 103 atoms): 367 to 775 s each on 16 vCPUs (AMD EPYC).", "r²SCAN response to a field in VASP (again, by damped steps, as the Born charges had missed their sum rule) (100 atoms): 2,819 s on 16 vCPUs (AMD EPYC)."]}